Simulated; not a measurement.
{"formula": "CsRb2YCl6", "space_group": "P2_1/c", "property": "Bader charges", "method": {"name": "r²SCAN+rVV10, with Bader's analysis of the density", "program": "our DFT code", "known_error": "In our tests on over 100 crystals, our DFT code's and VASP's mean charges of an element differed by 0.01 e in the median, and by about 0.3 e at most, in perchlorates, where our DFT code's match a calculation with all the electrons."}, "notes": ["A Bader charge is not an oxidation state: in a salt it's usually smaller, and in an alloy it also counts how the atoms share the space.", "Our own script averages the atoms' charges, and gives any maximum of the density on a bond between two like atoms of a non-metal or metalloid to those atoms.", "The remaining notes are on the crystal's structure and ground state.", "The gap of a halide in r²SCAN+rVV10 is typically 25 to 35% too narrow, by our tests."], "values": {"mean_charges_e": {"Cs": 0.87, "Rb": 0.87, "Y": 2.19, "Cl": -0.8}, "mean_basin_volumes_Å3": {"Cs": 38.7, "Rb": 28.8, "Y": 13.9, "Cl": 36.8}}, "structure": {"cell": {"a": 7.643, "b": 8.411, "c": 12.624, "beta": 122.26}, "sites": [["Cs", "2a", 0, 0, 0], ["Rb", "4e", 0.2046, 0.0777, 0.7384], ["Y", "2d", 0.5, 0, 0.5], ["Cl", "4e", 0.1702, 0.1618, 0.4518], ["Cl", "4e", 0.263, 0.7427, 0.4057], ["Cl", "4e", 0.4297, 0.0817, 0.2792]], "relaxed_in": "r²SCAN+rVV10", "starting_structure": "a calculated one from the Alexandria database"}, "ground_state": {"method": "r²SCAN+rVV10", "program": "our DFT code", "energy_above_hull_meV_per_atom": 34, "magnetic_order": "none"}, "notes_on_the_results": {"notes": ["The basins leave out 4% of the cell, where the density is under 0.001 electrons per bohr³."]}, "run_times": {"this_property": ["Our DFT code, r²SCAN+rVV10 single point with Bader charges (20 atoms, 60 k-points): 32 s on 16 vCPUs (Intel Xeon)."]}}